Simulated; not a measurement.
{"formula": "La6Ag5Zn", "space_group": "Immm", "property": "relaxed structure and formation energy", "method": {"name": "r²SCAN", "program": "dft", "known_error": "On alloys and other crystals with few anions or none in our tests, it missed measured formation enthalpies by 0.05 eV per atom and volumes by 1.5% on average. Its competing phases and elements may have used any of our builds. Put on one zero, their energies agreed within 0.13 meV per atom in nine of ten, but about one magnetic run in fifty ended in another state."}, "notes": ["A learned potential took the relaxation's first steps, and DFT finished it. No distortion of lower symmetry was looked for, except any that an order of spins or orbitals brings, so the crystal may be unstable against one.", "The hull is built from a list of measured and predicted phases of these elements, in the same method. Most of those were relaxed by a learned potential and then loosely by DFT, which in a few left the potential's cell as it was.", "In our tests the cohesive energies of 22 transition metals missed by 0.4 eV per atom on average, and a compound carries its elements' errors in proportion.", "The states at the Fermi level are averaged over about 0.1 eV.", "A label such as La1 counts that element's sites, in the structure's order.", "The formation energy is relative to double hcp La, fcc Ag and hcp Zn.", "Our list of phases has no other structure of this formula, so none was compared."], "values": {"formation_energy_eV_per_atom": -0.269, "energy_above_hull_meV_per_atom": 9, "cohesive_energy_eV_per_atom": 3.55, "band_gap_eV": 0.0, "states_at_fermi_level_per_eV_per_atom": 0.81, "unenhanced_sommerfeld_coefficient_mJ_per_K2_per_mol_of_atoms": 1.91, "density_g_per_cm3": 7.21, "volume_Å3_per_atom": 27.6, "magnetic_order": "none", "dimensions_of_bonding": 3, "is_polar": false, "nearest_neighbours_Å": {"La–Ag": 3.27, "La–Zn": 3.28}, "neighbours": {"La1": "6 Ag (2 at 3.27, 2 at 3.30 and 2 at 3.31 Å), 2 Zn at 3.28 Å and 6 La (1 at 3.75, 4 at 3.80 and 1 at 3.85 Å)", "La2": "1 Zn at 3.28 Å, 7 Ag (3 at 3.29, 3 at 3.31 and 1 at 3.33 Å) and 6 La at 3.77 to 3.84 Å", "Ag1": "8 La (4 at 3.29 and 4 at 3.31 Å)", "Ag2": "8 La (2 at 3.30 and 6 at 3.31 Å) and 6 Ag (2 at 3.80, 2 at 3.81 and 2 at 3.83 Å)", "Ag3": "8 La (2 at 3.27, 4 at 3.29 and 2 at 3.33 Å), 4 Ag (2 at 3.80 and 2 at 3.83 Å) and 2 Zn at 3.80 Å", "Zn": "8 La at 3.28 Å [cube]"}, "lowest_mixture_of_other_formulas": [{"formula": "LaAg", "space_group": "Pnma", "share_of_atoms": 0.833, "formation_energy_eV_per_atom": -0.268, "structure_is_by_analogy": true}, {"formula": "LaZn", "space_group": "Pm-3m", "share_of_atoms": 0.167, "formation_energy_eV_per_atom": -0.329, "structure_is_from": "the Materials Project"}], "energy_above_that_mixture_meV_per_atom": 9}, "structure": {"cell": {"a": 5.395, "b": 7.592, "c": 16.175}, "sites": [["La", "4g", 0, 0.2533, 0], ["La", "8l", 0, 0.2484, 0.3344], ["Ag", "2b", 0, 0.5, 0.5], ["Ag", "4i", 0, 0, 0.1661], ["Ag", "4j", 0.5, 0, 0.3345], ["Zn", "2c", 0.5, 0.5, 0]], "relaxed_in": "r²SCAN", "before_relaxation": {"source": "a calculated one from the Alexandria database", "space_group": "Immm", "cell": {"a": 5.43, "b": 7.543, "c": 16.276}, "sites": [["La", "4g", 0, 0.2531, 0], ["La", "8l", 0, 0.2483, 0.3343], ["Ag", "2b", 0, 0.5, 0.5], ["Ag", "4i", 0, 0, 0.1665], ["Ag", "4j", 0.5, 0, 0.3345], ["Zn", "2c", 0.5, 0.5, 0]]}}, "notes_on_the_results": {"notes": ["The relaxed crystal is itself among the listed phases, one from Alexandria.", "No lower state came from starting with parallel or opposed spins."]}, "run_times": {"relaxation_and_ground_state": ["The learned potential PET-MAD, first guess at the structure, which DFT may not use (12 atoms): 14 s on 4 vCPUs (AMD EPYC).", "r²SCAN single point, 3 runs (12 atoms): from 18 s (120 k-points, light settings) to 34 s (24 k-points, spin-polarised) on 4 vCPUs (AMD EPYC), summing to 83 s.", "r²SCAN single point, 8 runs (spin-polarised, light settings): from 11 s (12 atoms, 120 k-points) to 36 s (24 atoms, 60 k-points) on 16 vCPUs (AMD EPYC), summing to 2.5 min.", "r²SCAN relaxation (12 atoms, 135 k-points, 4 steps): 14 s on 16 vCPUs (AMD EPYC).", "r²SCAN single point with band energies (12 atoms, 144 k-points, bands at 110 k-points): 20 s on 16 vCPUs (AMD EPYC).", "Together these used 55 vCPU-minutes."]}}